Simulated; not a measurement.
{"formula": "Cs2YbMgBi2", "space_group": "P-4m2", "property": "refractive index and optical absorption", "method": {"name": "r²SCAN with spin–orbit coupling, by independent particles, with the shift that would give HSE06's gap without the coupling, and without excitons, local fields or phonons", "program": "dft"}, "notes": ["Optical spectrum by independent particles, in the DFT code with r²SCAN and spin–orbit coupling, on the structure that r²SCAN+rVV10 relaxed, without excitons, local fields or phonons. Each transition is smeared by 0.1 eV, which limits how well an onset is placed.", "The remaining notes are on the crystal's structure and ground state.", "r²SCAN binds trivalent Yb too weakly, by about 0.6 eV for each Yb atom beyond its usual error, and divalent YbCl₂ by 0.4, in our tests against measurement.", "r²SCAN puts ytterbium's filled 4f states too high, so the real gap may be much wider than r²SCAN's.", "With spin–orbit coupling a gap in r²SCAN+rVV10 is usually too narrow, so it needn't be nearer the real one than the gap without."], "caution": "Some of these results are doubtful; see the notes after them.", "structure": {"cell": {"a": 5.189, "c": 9.017}, "sites": [["Cs", "2g", 0, 0.5, 0.3605], ["Yb", "1a", 0, 0, 0], ["Mg", "1b", 0.5, 0.5, 0], ["Bi", "2g", 0, 0.5, 0.8102]], "relaxed_in": "r²SCAN+rVV10", "starting_structure": "a calculated one from the Open Quantum Materials Database"}, "values": {"refractive_index_at_589_nm": null, "onset_of_direct_absorption_at_1_per_μm_eV": null}, "ground_state": {"method": "r²SCAN+rVV10", "program": "dft", "energy_above_hull_meV_per_atom": 0, "magnetic_order": "none"}, "notes_on_the_results": {"notes": ["Since the unshifted direct gap with the coupling is so narrow, none of the figures in these notes is given as a value.", "Every transition is moved up by 1.05 eV, which without the coupling would make the least direct gap 1.22 eV, as in HSE06. The coupling narrows r²SCAN's least direct gap by 0.14 eV, to 0.03 eV, which the shift makes 1.08 eV. It narrows r²SCAN's band gap by 0.12 eV, and the same change turns the 1.17 eV in HSE06 into 1.05 eV.", "Averaged over polarisations, absorption reaches 1 per μm (10⁴ cm⁻¹) at 1.08 eV, which is 0.03 eV above the band gap of 1.05 eV, and 10 per μm at 1.27 eV. At 589 nm (2.10 eV) it is 9.4 per μm.", "Up to 8 eV, the mean ε₂, smoothed by 0.1 eV, has peaks of 8.5 at 1.4 eV and 12 at 4.3 eV.", "With the ions held, the mean permittivity is 8.96 in the static limit, for a long-wave index of 2.99 and a birefringence of 0.215. At 589 nm the mean refractive index is 2.39 (2.34 across c and 2.50 along c), with a birefringence of 0.159. That photon's energy lies above the direct gap, so the index there is the real part of a complex one, and can change fast with the wavelength. The mean index rises by 0.5756 from 656 to 486 nm, for an Abbe number of 2.4, which doesn't count, since the crystal absorbs at or near those wavelengths.", "Sunlight (AM1.5G) offers 45.7 mA/cm² above the band gap of 1.05 eV, of which a film 500 nm thick on a mirror, with no reflection at its front, absorbs 44.5. With only the radiative loss of a perfect absorber with that gap, the film's efficiency would be 31.0%.", "Without the coupling, by the same functional and shift, absorption would reach 1 per μm at 1.28 eV, which is 0.11 eV above its band gap of 1.17 eV; at 589 nm the absorption would be 12 per μm and the index 2.73; the film's efficiency would be 29.7%.", "The shift exceeds the unshifted direct gap with the coupling, so the strength of the absorption near the edge is uncertain. With the coupling the unshifted direct gap is under 0.15 eV. In this sum one k-point at so narrow a gap stands for its whole cell of the mesh, or is missed, so the absorption near the edge and the permittivity can be out several times over. r²SCAN misplaces the f levels of Yb, so the transitions from or to them are unreliable.", "The remaining notes are on the crystal's structure and ground state.", "Spin–orbit coupling takes the ground state's density of states at the Fermi level from 0.00 to 2.40 per eV per atom."], "on_the_method": {"known_error": "Our tests don't cover a spectrum that fails its checks."}}, "run_times": {"this_property": ["r²SCAN single point, 2 runs (6 atoms): 5 s (36 k-points) and 6 s (150 k-points) on 4 vCPUs (AMD EPYC).", "r²SCAN single point with band energies, 2 runs (6 atoms, 100 k-points): 12 s (bands at 15 k-points) and 25 s (bands at 79 k-points) on 4 vCPUs (Intel Xeon).", "HSE06 single point with band energies (6 atoms, 64 k-points, bands at 2 k-points): 70 s on 16 vCPUs (Intel Xeon).", "r²SCAN+SOC single point with band energies (6 atoms, 64 k-points, with a search for the band edges over many further k-points): 7 s on 16 vCPUs (AMD EPYC).", "r²SCAN+SOC ground state and band symmetries (6 atoms, 144 k-points): 32 s on 16 vCPUs (AMD EPYC).", "r²SCAN+SOC single point with independent-particle optics (6 atoms, 108 k-points, 6,912-point k-mesh for the optics, 92 empty bands): 26 min on 32 vCPUs (Intel Xeon).", "r²SCAN single point with independent-particle optics (6 atoms, 108 k-points, 6,912-point k-mesh for the optics, 87 bands): 97 s on 16 vCPUs (Intel Xeon).", "r²SCAN single point with independent-particle optics (6 atoms, 128 k-points, 87 bands, k·p interpolation between the k-points): 25 s on 4 vCPUs (AMD EPYC).", "Together these used 15 vCPU-hours."]}}